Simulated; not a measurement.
{"formula": "C19H14F2O5", "space_group": "P-1", "property": "refractive index and optical absorption", "method": {"name": "r²SCAN+rVV10 by independent particles, moved to HSE06's gap, without excitons, local fields, phonons or spin–orbit coupling", "program": "dft", "known_error": "In our tests on three crystals of molecules or rare-gas atoms the refractive index was 6 to 9% too high, partly because their relaxed cells are denser than the measured ones."}, "notes": ["Local fields, which are strong in a molecule or a molecular ion, would lower the index most along its bonds, and can halve the birefringence, though they hardly changed a carbonate's.", "The onsets rest on HSE06's gap, which is too narrow in such crystals, and leave out excitons, which lower a real edge and so take back much of that error, or reverse it. In our two tests, that gap lay 0.3 and 0.4 eV above the measured edge of absorption.", "Coordinates of k are in the reciprocal axes of the conventional cell.", "The remaining notes are on the crystal's structure and ground state.", "In a crystal of molecules, the gap in r²SCAN+rVV10 was typically 35 to 45% narrower than by G₀W₀ in our tests."], "structure": {"cell": {"a": 7.231, "b": 7.106, "c": 15.838, "alpha": 80.6, "beta": 90.21, "gamma": 71.02}, "sites": [["C", "2i", 0.0128, -0.005, 0.317], ["C", "2i", 0.0014, 0.829, 0.7406], ["C", "2i", 0.0193, 0.7205, 0.0794], ["C", "2i", 0.0275, 0.2186, 0.0952], ["C", "2i", 0.0923, 0.9956, 0.6097], ["C", "2i", 0.1098, 0.1573, 0.182], ["C", "2i", 0.127, 0.6437, 0.7247], ["C", "2i", 0.1697, 0.1827, 0.9542], ["C", "2i", 0.1647, 0.6832, 0.9416], ["C", "2i", 0.185, 0.1582, 0.0432], ["C", "2i", 0.1798, 0.6537, 0.0292], ["C", "2i", 0.213, 0.8102, 0.5929], ["C", "2i", 0.2222, 0.4669, 0.4229], ["C", "2i", 0.2311, 0.6344, 0.651], ["C", "2i", 0.2906, 0.5908, 0.1659], ["C", "2i", 0.2892, 0.2426, 0.4245], ["C", "2i", 0.3077, 0.0719, 0.1759], ["C", "2i", 0.4333, 0.0167, 0.3312], ["C", "2i", 0.4806, 0.0049, 0.2371], ["H", "2i", 0.1046, 0.8506, 0.3032], ["H", "2i", 0.0788, 0.1338, 0.5656], ["H", "2i", 0.1004, 0.5441, 0.3752], ["H", "2i", 0.1382, 0.5067, 0.769], ["H", "2i", 0.1728, 0.4974, 0.4859], ["H", "2i", 0.1701, 0.1802, 0.4346], ["H", "2i", 0.2938, 0.1319, 0.9161], ["H", "2i", 0.2907, 0.6327, 0.9043], ["H", "2i", 0.2916, 0.8032, 0.5346], ["H", "2i", 0.3255, 0.4887, 0.6391], ["H", "2i", 0.341, 0.5284, 0.4087], ["H", "2i", 0.3452, 0.4519, 0.2126], ["H", "2i", 0.3462, 0.7082, 0.181], ["H", "2i", 0.4082, 0.1611, 0.4727], ["O", "2i", 0.0804, 0.6655, 0.164], ["O", "2i", 0.3438, 0.5508, 0.0824], ["O", "2i", 0.3588, 0.2073, 0.3403], ["O", "2i", 0.3561, 0.0699, 0.0921], ["O", "2i", 0.4626, 0.8694, 0.3862], ["F", "2i", 0.4001, 0.8811, 0.7864], ["F", "2i", 0.4044, 0.1897, 0.7662]], "relaxed_in": "r²SCAN+rVV10", "starting_structure": "a measured one from the Crystallography Open Database"}, "values": {"refractive_index_at_long_wavelengths": 1.76, "electronic_permittivity": 3.1, "refractive_index_at_589_nm": 1.82, "refractive_index_at_589_nm_by_polarisation": {"at 20° from b": 1.61, "at 42° from a": 1.85, "at 30° from c": 1.98}, "birefringence_at_long_wavelengths": 0.297, "birefringence_at_589_nm": 0.366, "abbe_number": 15, "onset_of_direct_absorption_at_1_per_μm_eV": 3.64, "onset_above_band_gap_eV": 0.01, "onset_of_direct_absorption_at_10_per_μm_eV": 3.67, "direct_absorption_at_589_nm_per_μm": 0, "efficiency_of_an_ideal_solar_cell_0.5_μm_thick_by_direct_absorption_percent": 0.7}, "ground_state": {"method": "r²SCAN+rVV10", "program": "dft", "energy_above_hull_meV_per_atom": 286, "magnetic_order": "none"}, "notes_on_the_results": {"notes": ["Every transition is moved up by 0.79 eV, which makes the least direct gap 3.64 eV, as in HSE06. That is also its band gap, to within 0.02 eV.", "The transition across r²SCAN+rVV10's least direct gap, at the zone-boundary point k = (0.5, 0.5, 0), is forbidden or nearly so: its Kane energy 2|p|²/m is under 0.01 eV. The first transition at that point whose mean Kane energy is 1 eV or more lies 2.25 eV higher. But absorption is strong just above that gap, so the transition across the least direct gap doesn't describe the edge.", "Some polarisation reaches 1 per μm at 3.64 eV, and at 4.10 eV all of them do, a spread of 0.46 eV. The first polarisation lies at 35° from c and the last at 12° from b, 85° apart. In between, the strongest absorption falls back to 1.2 per μm, at 3.94 eV.", "Up to 11 eV, the mean ε₂, smoothed by 0.1 eV, has 8 peaks, of which the lowest in energy and the most prominent are 2.6 at 3.8 eV, 2.0 at 4.2 eV, 1.9 at 4.6 eV and 4.8 at 6.1 eV.", "The remaining notes are on the crystal's structure and ground state.", "Its volume ends 8% smaller than in the measured structure from which it began. The calculation leaves out thermal and zero-point expansion."]}, "run_times": {"this_property": ["HSE06 single point with band energies (80 atoms, 12 k-points, bands at 7 k-points): 36 s on 32 vCPUs (Intel Xeon).", "r²SCAN+rVV10 single point with independent-particle optics (80 atoms, 24 k-points, 321 bands, k·p interpolation between the k-points): 2.1 min on 16 vCPUs (Intel Xeon).", "r²SCAN+rVV10 single point with independent-particle optics (80 atoms, 24 k-points, 1 k-point for the optics, 110 empty bands): 78 s on 16 vCPUs (Intel Xeon).", "Together these used 73 vCPU-minutes."]}}